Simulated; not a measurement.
{"formula": "HfRuB4", "space_group": "Cmmm", "property": "electric field gradients and quadrupole couplings", "method": {"name": "r²SCAN", "program": "dft", "known_error": "In our tests on 74 crystals, 83 quadrupole couplings of various elements lay typically 10% from the measured ones, and within 25% four times in five, though small ones can be far off."}, "notes": ["The gradients are for atoms at rest. Vzz is the tensor's principal value of largest size. A coupling is the size of eQVzz/h, for the isotope's tabulated quadrupole moment Q (Stone, IAEA, INDC(NDS)-0833, 2021). A site's number counts its element's sites in the structure's order.", "Spin–orbit coupling is left out, which can move the gradients at and beside Hf. In our tests it moved some heavy elements' by next to nothing, and Bi's in Bi₂Se₃ by over half."], "caution": "Some of these results are doubtful; see the notes after them.", "structure": {"cell": {"a": 7.217, "b": 9.145, "c": 3.413}, "sites": [["Hf", "4i", 0, 0.2003, 0], ["Ru", "4g", 0.3091, 0, 0], ["B", "4h", 0.1174, 0, 0.5], ["B", "4j", 0, 0.4055, 0.5], ["B", "8q", 0.2218, 0.3388, 0.5]], "relaxed_in": "r²SCAN", "starting_structure": "a calculated one from the Alexandria database"}, "values": {"sites": {"Hf": {"Vzz_1e21_V_per_m2": 4.48, "asymmetry": 0.67, "isotope": "177Hf", "quadrupole_coupling_size_MHz": 365, "highest_NQR_line_MHz": 74.5}, "Ru": {"Vzz_1e21_V_per_m2": 0.88, "asymmetry": 0.61, "isotope": "101Ru", "quadrupole_coupling_size_MHz": 9.78, "highest_NQR_line_MHz": 2.76}, "B1": {"Vzz_1e21_V_per_m2": -0.81, "asymmetry": 0.49, "Vzz_axis": "along a (towards a neighbouring B)", "isotope": "11B", "quadrupole_coupling_size_MHz": 0.79, "highest_NQR_line_MHz": 0.411}, "B2": {"Vzz_1e21_V_per_m2": 0.93, "asymmetry": 0.17, "Vzz_axis": "along c", "isotope": "11B", "quadrupole_coupling_size_MHz": 0.911, "highest_NQR_line_MHz": 0.458}, "B3": {"Vzz_1e21_V_per_m2": -1.04, "asymmetry": 0.03, "Vzz_axis": "at 20° to its shortest bond (to B)", "isotope": "11B", "quadrupole_coupling_size_MHz": 1.02, "highest_NQR_line_MHz": 0.512}}}, "ground_state": {"method": "r²SCAN", "program": "dft", "energy_above_hull_meV_per_atom": 79, "magnetic_order": "none"}, "notes_on_the_results": {"notes": ["By Löwdin's projections, B1's p orbital along the axis of Vzz holds 0.88 electrons, and the two across it 0.86 each on average; B2's p orbital along the axis of Vzz holds 0.86 electrons, and the two across it 0.88 each on average; B3's p orbital along the axis of Vzz holds 0.91 electrons, and the two across it 0.85 each on average. These counts move charge from anions to cations, so they compare only between sites with like neighbours, and to about 0.03 electron. In our tests an imbalance of under 0.2 electron followed the gradient poorly.", "At Hf and Ru, a coarser mesh of k-points may change the gradient by up to a quarter, or by 0.04 × 10²¹ V/m² where it is small."]}, "run_times": {"this_property": ["r²SCAN single point with electric field gradients (12 atoms, 1,620 k-points): 13 s on 16 vCPUs (AMD EPYC).", "r²SCAN single point with electric field gradients (12 atoms, 784 k-points): 25 s on 4 vCPUs (Intel Xeon).", "r²SCAN single point (12 atoms, 784 k-points): 33 s on 4 vCPUs (AMD EPYC).", "Together these used 7.3 vCPU-minutes."]}}